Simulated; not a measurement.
{"formula": "Sr6As2PCl3", "space_group": "C2/m", "property": "orbital make-up of the electronic states", "method": {"name": "r²SCAN+rVV10, with Löwdin's projections of the states", "program": "our DFT code", "known_error": "In our tests on 61 crystals, our DFT code and VASP agreed within 0.05 eV on a centre and 1 point on a share nine times in ten, but another choice of orbitals often changes a share by 10 to 60% of itself, and typically moves a centre by 0.1 eV, or by 0.3 for an early metal's d and 0.7 for a metal's p."}, "notes": ["Our DFT code projects the states on free atoms' orbitals, made orthogonal by Löwdin's method, and our own script averages over energy, so counts and shares are approximate.", "A shell's centre is the mean energy of the middle 80% of its filled states, over all its element's atoms, and its marks are the means around their 10% and 90% points. Its count includes its share of the bonds, so a formally empty shell has one too.", "Energies are from the valence-band top, and states are counted down to −17 eV. A shell may have gaps between its marks, so its centre is a mean and needn't be a level. Weight in a distant band can pull a mark far out, and the centre too.", "The shares of the highest filled and the lowest empty state are means over any states that are degenerate with them. Those within 0.3 eV can differ, since a flatter band nearby can outweigh that state.", "The rest of the states lies in shells that aren't named, such as most elements' outer s, or in no orbital, as between the atoms. Most metals' empty p shells aren't projected on, so their neighbours' counts and shares take in part of that weight.", "The empty d shell of Sr is projected on for the shares, and not for the counts.", "The d shell of Sr is wide enough to take in part of the neighbours' states, so its weight in the filled states can be too high.", "The remaining notes are on the crystal's structure and ground state.", "The gap in r²SCAN+rVV10 is typically 20 to 30% too narrow, by our tests."], "values": {"filled_shells": {"As 4s": {"electrons_per_atom": 1.8, "centre_eV": -8.74, "lower_mark_eV": -8.9, "upper_mark_eV": -8.6}, "As 4p": {"electrons_per_atom": 5.0, "centre_eV": -0.62, "lower_mark_eV": -1.3, "upper_mark_eV": -0.1}, "P 3p": {"electrons_per_atom": 5.0, "centre_eV": -0.74, "lower_mark_eV": -1.3, "upper_mark_eV": -0.2}, "Cl 3p": {"electrons_per_atom": 5.8, "centre_eV": -5.05, "lower_mark_eV": -5.4, "upper_mark_eV": -4.9}}, "shares_within_0.3_eV_of_the_valence_band_top_percent": {"As 4p": 52, "Sr 4d": 27, "P 3p": 18, "Cl 3p": 1, "the rest": 2}, "shares_within_0.3_eV_of_the_conduction_band_bottom_percent": {"Sr 4d": 92, "As 4p": 1, "Cl 3p": 1, "the rest": 6}, "shares_of_the_highest_filled_state_percent": {"As 4p": 50, "Sr 4d": 26, "P 3p": 20, "Cl 3p": 3, "the rest": 1}, "shares_of_the_lowest_empty_state_percent": {"Sr 4d": 97, "the rest": 3}}, "structure": {"cell": {"a": 7.735, "b": 13.397, "c": 7.466, "beta": 110.2}, "sites": [["Sr", "4i", 0.2541, 0, 0.7761], ["Sr", "8j", 0.2393, 0.1643, 0.2248], ["As", "4g", 0, 0.3332, 0], ["P", "2a", 0, 0, 0], ["Cl", "2d", 0, 0.5, 0.5], ["Cl", "4h", 0, 0.1654, 0.5]], "relaxed_in": "r²SCAN+rVV10", "starting_structure": "a calculated one from the Alexandria database"}, "ground_state": {"method": "r²SCAN+rVV10", "program": "our DFT code", "energy_above_hull_meV_per_atom": 20, "magnetic_order": "none"}, "run_times": {"this_property": ["Our DFT code, r²SCAN+rVV10 single point with density of states, 2 runs (12 atoms, 4×4×4 k-mesh, 648-point k-mesh for the density of states): 36 s to 1.9 min each on 16 vCPUs.", "Of these, the runs added for the analysis of the shells (methods run: r²SCAN+rVV10) used 30 vCPU-minutes.", "Of these, the runs added for the analysis of the band edges (methods run: r²SCAN+rVV10) used 9.6 vCPU-minutes.", "A calculation may also rest on runs that weren't added for it."]}}